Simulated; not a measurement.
{"material": "amorphous Hf₁O₁.₂₂N₀.₅₂ on monolayer MoS₂", "family": "amorphous insulators on monolayer channels", "design": {"channel": "MoS2", "host": "Hf", "guest": null, "share": 0.3, "nitrogen": 0.3}, "what": "one periodic stack of amorphous Hf₁O₁.₂₂N₀.₅₂ and monolayer MoS₂, with two interfaces", "formula": "Hf41Mo12H8N22O53S24", "method": "A stack is periodic, with one perfect trigonal prismatic sheet of 12 formula units between the two faces of a film of the insulator. The film was melted and quenched alone by the learned potential PET-MAD, with every mass set to 25 u, and four hydrogens on each face, which extra anions balance (two H₂O in an oxide). Restraints kept it within 21 Å, the anions apart, and each hydrogen on an anion near its face. That potential, with D3's dispersion, laid the sheet on the film and set the stack's height. Then r²SCAN+rVV10 relaxed its atoms for up to about eight steps at Γ, and r²SCAN at one other k-point lined up the sheet and the film's middle by the potentials at their atoms. The insulator's edges are medians over 6 cells of the glass alone, which PET-MAD quenched and r²SCAN relaxed. They are from PBE0 with 1/ε∞ of exact exchange, in one snapshot of PET-MAD's zero-point and 300 K vibrations. The sheet is cut from the 2H crystal, as r²SCAN+rVV10 relaxes that. Its edges are the free sheet's in HSE06, each moved as spin–orbit coupling moves r²SCAN's. The code is our DFT code, but for the crystal, the spin–orbit shifts and the glass's ε∞, which are VASP's.", "check_against_measurements": {"summary": "This method failed its check, against 20 barriers for holes by photoemission on MoS₂ and WS₂ of one or more layers. A change of insulator was 1.31 eV off (root mean square), where 0.5 was allowed and predicting no change gives 1.28. The values were 1.0 eV off, and the worst, one each of TiO₂ and ZnO, 2.5 eV. Three changes of channel on silica were 0.95 eV off, against 0.57. Six conduction edges by internal photoemission were from 0.4 eV too low to 1.4 eV too high. These figures are from before hydrogen was tethered to the anions in the melt. The channel's gap, which the barrier for electrons subtracts, is unchecked, as are the density, the permittivity and the bonds.", "properties": {}}, "caveats": ["The barriers rest on the dipoles of the film's faces, which the potential and the assumed amount of hydrogen set, and the standard errors leave that out. The potential feels no long-range field, and nothing keeps a film unpolarised. So a stack's barriers are for the film's middle, between faces whose own can differ by 2 eV. An insulator that is grown on a sheet may meet it quite differently, and its screening of the sheet's gap isn't included.", "A stack has a gap if r²SCAN gives it over 0.3 eV at its one k-point. The others are averaged in, and the mean is unsound if they are the majority.", "By our own rule, a cell is partly crystallised if its cations' strongest Bragg peak is over half a perfect crystal's. Glassy ones have 0.15 to 0.4 of it, and some lie between.", "The hybrid's gaps of these glasses can miss those of real films by about 2 eV either way. Silica's is 9.9 eV against a measured 8.9 (Afanas'ev and Stesmans, 2000).", "The quick quench leaves defects in some films, such as molecules of water, or silicon with under four anions."], "against_photoemission": "This very pair wasn't compared. In the check's HfO₂ on multilayer MoS₂, the barrier for holes is 0.19 eV above the median of 2 series of measurements (whose values span 0.2 eV). Nitrogen moves the valence edge, and this design may miss by another amount.", "this_stack": {"electron_barrier_ev": 1.857, "hole_barrier_ev": 0.36, "r2scan_gap_at_one_k_point_ev": 1.758}, "mean_of_all_stacks": {"electron_barrier_ev": 1.967, "hole_barrier_ev": 0.253, "percent_with_a_gap": 100.0}, "partly_crystallised": false, "strongest_bragg_peak_of_the_cations": 0.247, "closest_pair_across_without_hydrogen": {"atoms": "S–O", "angstrom": 2.88}, "hydrogens_on_no_anion": 0, "oxygens_with_two_or_more_hydrogens": 0, "quench_ps": 13.8, "structure_from_learned_potential": {"lattice_angstrom": [[11.0, 0.0, 0.0], [-5.5, 9.526, 0.0], [0.0, 0.0, 23.277]], "sites_fractional": [["Mo", 0.1757, 0.636, 0.0661], ["S", 0.8421, 0.3017, 0.9995], ["S", 0.8424, 0.3034, 0.1339], ["Mo", 0.3435, 0.9703, 0.066], ["S", 0.0072, 0.6346, 0.9999], ["S", 0.0082, 0.6355, 0.1318], ["Mo", 0.1758, 0.1355, 0.0662], ["S", 0.8415, 0.8035, 0.0003], ["S", 0.8428, 0.8019, 0.1341], ["Mo", 0.3434, 0.47, 0.0666], ["S", 0.0046, 0.1327, 0.0018], ["S", 0.0112, 0.1375, 0.1344], ["Mo", 0.5093, 0.8033, 0.0674], ["S", 0.1757, 0.4683, 0.9998], ["S", 0.1764, 0.4706, 0.1334], ["Mo", 0.5118, 0.3033, 0.0672], ["S", 0.1752, 0.9688, 0.9991], ["S", 0.1775, 0.9698, 0.1322], ["Mo", 0.6757, 0.6356, 0.0669], ["S", 0.3474, 0.3037, 0.0007], ["S", 0.3428, 0.3026, 0.1332], ["Mo", 0.8415, 0.9688, 0.0685], ["S", 0.5092, 0.6368, 0.0], ["S", 0.5088, 0.636, 0.134], ["Mo", 0.6759, 0.1365, 0.0673], ["S", 0.3432, 0.8026, 0.0], ["S", 0.3416, 0.8037, 0.1333], ["Mo", 0.8409, 0.4676, 0.0664], ["S", 0.5114, 0.1377, 0.0003], ["S", 0.5087, 0.1359, 0.1338], ["Mo", 0.0087, 0.803, 0.0662], ["S", 0.6761, 0.4696, 0.9998], ["S", 0.6765, 0.4696, 0.1339], ["Mo", 0.0081, 0.3022, 0.0671], ["S", 0.6772, 0.9699, 0.0015], ["S", 0.6748, 0.97, 0.1347], ["O", 0.5212, 0.4543, 0.8662], ["O", 0.1061, 0.7151, 0.2584], ["O", 0.6407, 0.6482, 0.3198], ["O", 0.9666, 0.1726, 0.289], ["N", 0.0829, 0.9811, 0.2607], ["Hf", 0.7655, 0.8347, 0.6146], ["Hf", 0.8663, 0.9424, 0.4944], ["O", 0.9785, 0.2727, 0.7486], ["O", 0.0791, 0.2956, 0.5989], ["O", 0.2143, 0.5863, 0.4288], ["O", 0.7495, 0.7742, 0.4445], ["N", 0.8625, 0.7819, 0.5479], ["O", 0.0267, 0.8381, 0.7784], ["Hf", 0.3436, 0.8326, 0.7202], ["N", 0.7158, 0.9347, 0.5516], ["Hf", 0.431, 0.333, 0.512], ["O", 0.1682, 0.2343, 0.9026], ["Hf", 0.1492, 0.1769, 0.2935], ["Hf", 0.1762, 0.5178, 0.6337], ["Hf", 0.7544, 0.0304, 0.743], ["O", 0.3426, 0.1482, 0.5509], ["N", 0.3564, 0.9531, 0.4446], ["N", 0.8902, 0.3604, 0.3655], ["N", 0.368, 0.9547, 0.3208], ["N", 0.5474, 0.5113, 0.736], ["Hf", 0.6699, 0.509, 0.6642], ["O", 0.0582, 0.352, 0.8492], ["O", 0.8118, 0.6354, 0.82], ["Hf", 0.1517, 0.8714, 0.3083], ["N", 0.9714, 0.1541, 0.4643], ["O", 0.2335, 0.5453, 0.5455], ["Hf", 0.4187, 0.1069, 0.3841], ["O", 0.7048, 0.1582, 0.5335], ["Hf", 0.8566, 0.3426, 0.685], ["N", 0.7721, 0.4568, 0.7267], ["O", 0.457, 0.2504, 0.7835], ["Hf", 0.352, 0.2778, 0.8638], ["O", 0.3413, 0.3455, 0.2841], ["Hf", 0.7835, 0.3617, 0.5544], ["O", 0.1524, 0.7946, 0.7012], ["O", 0.013, 0.9744, 0.8628], ["Hf", 0.9749, 0.6906, 0.5923], ["O", 0.4587, 0.5402, 0.4056], ["O", 0.6146, 0.1469, 0.4207], ["N", 0.8809, 0.7153, 0.6692], ["O", 0.9589, 0.9923, 0.6371], ["O", 0.1414, 0.7515, 0.8823], ["O", 0.4398, 0.9634, 0.5562], ["N", 0.2375, 0.4113, 0.6942], ["Hf", 0.0353, 0.6005, 0.4437], ["O", 0.9249, 0.4009, 0.4843], ["O", 0.385, 0.2384, 0.4371], ["Hf", 0.0506, 0.9147, 0.6941], ["O", 0.5787, 0.3328, 0.3551], ["Hf", 0.512, 0.6741, 0.7097], ["N", 0.4902, 0.7926, 0.4495], ["Hf", 0.6172, 0.777, 0.3761], ["O", 0.3445, 0.0952, 0.8756], ["Hf", 0.3541, 0.1015, 0.6329], ["O", 0.5996, 0.6422, 0.6362], ["O", 0.6758, 0.2993, 0.8502], ["O", 0.4748, 0.3193, 0.6466], ["Hf", 0.0237, 0.1544, 0.828], ["Hf", 0.8528, 0.2975, 0.8257], ["Hf", 0.3557, 0.3228, 0.7196], ["N", 0.36, 0.6656, 0.7804], ["O", 0.3147, 0.9476, 0.7869], ["O", 0.4545, 0.0079, 0.6693], ["Hf", 0.8169, 0.8175, 0.8279], ["Hf", 0.9129, 0.1808, 0.3691], ["Hf", 0.3346, 0.783, 0.3889], ["O", 0.4546, 0.7615, 0.3335], ["N", 0.2543, 0.3466, 0.4908], ["O", 0.6331, 0.8848, 0.6691], ["Hf", 0.0678, 0.3358, 0.5172], ["O", 0.0907, 0.9857, 0.4821], ["Hf", 0.7295, 0.357, 0.4098], ["Hf", 0.5514, 0.9887, 0.4851], ["O", 0.1217, 0.7439, 0.3789], ["Hf", 0.1581, 0.475, 0.7727], ["Hf", 0.6432, 0.4516, 0.8018], ["N", 0.0842, 0.7191, 0.5134], ["O", 0.6392, 0.3771, 0.4917], ["N", 0.8164, 0.0905, 0.8332], ["N", 0.8288, 0.1429, 0.6619], ["O", 0.9593, 0.0304, 0.7473], ["N", 0.218, 0.1237, 0.6853], ["Hf", 0.0381, 0.1871, 0.6739], ["O", 0.6826, 0.2607, 0.6283], ["Hf", 0.5312, 0.8043, 0.8318], ["N", 0.5178, 0.969, 0.8811], ["O", 0.1271, 0.2536, 0.371], ["Hf", 0.7319, 0.6158, 0.4963], ["O", 0.5394, 0.9499, 0.7691], ["Hf", 0.6415, 0.0455, 0.6125], ["O", 0.1587, 0.906, 0.6048], ["O", 0.7562, 0.9834, 0.3763], ["Hf", 0.2273, 0.9264, 0.5168], ["N", 0.9629, 0.4773, 0.6039], ["O", 0.714, 0.1999, 0.7568], ["Hf", 0.5149, 0.105, 0.8115], ["Hf", 0.1669, 0.1687, 0.4378], ["Hf", 0.4958, 0.4597, 0.3371], ["O", 0.6652, 0.7774, 0.881], ["O", 0.9934, 0.5182, 0.8118], ["N", 0.065, 0.5269, 0.7071], ["O", 0.5293, 0.5498, 0.5187], ["O", 0.2143, 0.0725, 0.3607], ["O", 0.3534, 0.6973, 0.6614], ["Hf", 0.9652, 0.6299, 0.7476], ["Hf", 0.3724, 0.5824, 0.4786], ["O", 0.7523, 0.5262, 0.5781], ["O", 0.8345, 0.5692, 0.4315], ["Hf", 0.1665, 0.9187, 0.8461], ["O", 0.2372, 0.2836, 0.7957], ["N", 0.6722, 0.8095, 0.7692], ["H", 0.015, 0.9384, 0.2274], ["H", 0.4251, 0.9369, 0.2911], ["H", 0.0792, 0.68, 0.2198], ["H", 0.9183, 0.4032, 0.3253], ["H", 0.1584, 0.3144, 0.9131], ["H", 0.6072, 0.0163, 0.9052], ["H", 0.0847, 0.6541, 0.8698], ["H", 0.4382, 0.9391, 0.9099]]}, "structure_after_r2scan": {"lattice_angstrom": [[11.0, 0.0, 0.0], [-5.5, 9.526, 0.0], [0.0, 0.0, 23.277]], "sites_fractional": [["Mo", 0.181, 0.6066, 0.0681], ["S", 0.8464, 0.2721, 0.001], ["S", 0.8478, 0.2732, 0.1358], ["Mo", 0.3473, 0.94, 0.0681], ["S", 0.0125, 0.6047, 0.0012], ["S", 0.0134, 0.6057, 0.134], ["Mo", 0.181, 0.1069, 0.068], ["S", 0.8468, 0.7733, 0.0011], ["S", 0.8485, 0.7728, 0.1358], ["Mo", 0.3482, 0.4402, 0.0688], ["S", 0.0115, 0.1044, 0.0021], ["S", 0.0151, 0.1081, 0.1355], ["Mo", 0.5142, 0.773, 0.0688], ["S", 0.1814, 0.4404, 0.0016], ["S", 0.1808, 0.4401, 0.1355], ["Mo", 0.5151, 0.274, 0.0697], ["S", 0.1805, 0.9405, 0.0006], ["S", 0.181, 0.9403, 0.1348], ["Mo", 0.6809, 0.6066, 0.0686], ["S", 0.3514, 0.2746, 0.002], ["S", 0.3465, 0.2727, 0.1361], ["Mo", 0.8471, 0.9393, 0.0692], ["S", 0.5143, 0.6067, 0.0015], ["S", 0.5143, 0.6064, 0.136], ["Mo", 0.681, 0.1061, 0.0692], ["S", 0.348, 0.7728, 0.0012], ["S", 0.3469, 0.7733, 0.1355], ["Mo", 0.8462, 0.4386, 0.0684], ["S", 0.5156, 0.109, 0.0026], ["S", 0.5134, 0.1054, 0.1362], ["Mo", 0.0142, 0.7735, 0.0677], ["S", 0.6802, 0.4397, 0.0015], ["S", 0.6816, 0.4408, 0.1363], ["Mo", 0.0138, 0.2732, 0.0683], ["S", 0.6814, 0.9399, 0.0021], ["S", 0.6804, 0.9392, 0.1364], ["O", 0.5213, 0.4554, 0.864], ["O", 0.1199, 0.7427, 0.2536], ["O", 0.6309, 0.6619, 0.3182], ["O", 0.9458, 0.1637, 0.3028], ["N", 0.0778, 0.997, 0.2616], ["Hf", 0.7635, 0.8465, 0.6102], ["Hf", 0.8501, 0.9537, 0.486], ["O", 0.9776, 0.2822, 0.7453], ["O", 0.0848, 0.3085, 0.6015], ["O", 0.2112, 0.5977, 0.4285], ["O", 0.7372, 0.7681, 0.4416], ["N", 0.8583, 0.7966, 0.5448], ["O", 0.0291, 0.8439, 0.7787], ["Hf", 0.3475, 0.8418, 0.7194], ["N", 0.705, 0.9414, 0.5484], ["Hf", 0.4274, 0.3436, 0.5219], ["O", 0.1766, 0.2464, 0.9022], ["Hf", 0.139, 0.1874, 0.3003], ["Hf", 0.1833, 0.5293, 0.6345], ["Hf", 0.7537, 0.0331, 0.7405], ["O", 0.3094, 0.1404, 0.5452], ["N", 0.3501, 0.9633, 0.445], ["N", 0.8933, 0.3831, 0.3703], ["N", 0.364, 0.9761, 0.3207], ["N", 0.5489, 0.5092, 0.7317], ["Hf", 0.677, 0.5163, 0.6616], ["O", 0.0629, 0.3563, 0.8465], ["O", 0.8118, 0.6393, 0.8183], ["Hf", 0.1503, 0.8866, 0.3068], ["N", 0.9766, 0.1751, 0.4708], ["O", 0.2355, 0.5651, 0.5467], ["Hf", 0.4121, 0.1229, 0.3863], ["O", 0.7057, 0.1678, 0.5329], ["Hf", 0.8597, 0.3496, 0.6816], ["N", 0.7762, 0.4601, 0.7262], ["O", 0.4579, 0.2521, 0.7811], ["Hf", 0.3529, 0.2798, 0.8592], ["O", 0.3256, 0.3598, 0.2848], ["Hf", 0.7825, 0.3697, 0.5524], ["O", 0.159, 0.8083, 0.7008], ["O", 0.0158, 0.9798, 0.863], ["Hf", 0.9754, 0.6999, 0.5892], ["O", 0.4507, 0.5575, 0.4028], ["O", 0.6077, 0.1571, 0.4199], ["N", 0.8842, 0.7164, 0.6695], ["O", 0.957, 0.9964, 0.6377], ["O", 0.1329, 0.7531, 0.8849], ["O", 0.4427, 0.9888, 0.5585], ["N", 0.2447, 0.4203, 0.6945], ["Hf", 0.0252, 0.6009, 0.4364], ["O", 0.9198, 0.4081, 0.4829], ["O", 0.3848, 0.254, 0.4427], ["Hf", 0.049, 0.9199, 0.6945], ["O", 0.5677, 0.3453, 0.3554], ["Hf", 0.5133, 0.6761, 0.708], ["N", 0.483, 0.8032, 0.45], ["Hf", 0.6098, 0.786, 0.3793], ["O", 0.344, 0.0994, 0.876], ["Hf", 0.348, 0.097, 0.6247], ["O", 0.6078, 0.6521, 0.6357], ["O", 0.6794, 0.3029, 0.8475], ["O", 0.4671, 0.3276, 0.6294], ["Hf", 0.0258, 0.1569, 0.8278], ["Hf", 0.8569, 0.3034, 0.8212], ["Hf", 0.3574, 0.3237, 0.7145], ["N", 0.3635, 0.6707, 0.7799], ["O", 0.3173, 0.9481, 0.7891], ["O", 0.4543, 0.0172, 0.6696], ["Hf", 0.8194, 0.8221, 0.8265], ["Hf", 0.9125, 0.2004, 0.3818], ["Hf", 0.3302, 0.7966, 0.3895], ["O", 0.4622, 0.7948, 0.3342], ["N", 0.2567, 0.3635, 0.4971], ["O", 0.6311, 0.8923, 0.6679], ["Hf", 0.0679, 0.3556, 0.5213], ["O", 0.0724, 0.9884, 0.473], ["Hf", 0.7173, 0.3678, 0.4097], ["Hf", 0.5472, 0.001, 0.4859], ["O", 0.1155, 0.7537, 0.3754], ["Hf", 0.1628, 0.482, 0.7716], ["Hf", 0.6455, 0.455, 0.7993], ["N", 0.0639, 0.7189, 0.5075], ["O", 0.6357, 0.3848, 0.4928], ["N", 0.8192, 0.0966, 0.8318], ["N", 0.8289, 0.1471, 0.6601], ["O", 0.9619, 0.0369, 0.7476], ["N", 0.2203, 0.1246, 0.6812], ["Hf", 0.0383, 0.1914, 0.6729], ["O", 0.6843, 0.273, 0.628], ["Hf", 0.5337, 0.808, 0.8307], ["N", 0.5226, 0.9752, 0.8805], ["O", 0.1274, 0.2777, 0.3774], ["Hf", 0.7318, 0.6244, 0.495], ["O", 0.5414, 0.953, 0.7685], ["Hf", 0.6384, 0.054, 0.6122], ["O", 0.1537, 0.9034, 0.5999], ["O", 0.7621, 0.9956, 0.4026], ["Hf", 0.202, 0.9294, 0.5092], ["N", 0.9644, 0.4783, 0.6017], ["O", 0.7121, 0.2011, 0.7545], ["Hf", 0.5203, 0.1105, 0.8096], ["Hf", 0.1695, 0.1891, 0.4424], ["Hf", 0.4866, 0.4741, 0.3355], ["O", 0.6683, 0.7814, 0.88], ["O", 0.9981, 0.5256, 0.811], ["N", 0.0709, 0.5377, 0.7054], ["O", 0.5296, 0.5624, 0.5166], ["O", 0.211, 0.0918, 0.3617], ["O", 0.3596, 0.7058, 0.6614], ["Hf", 0.9686, 0.6362, 0.7463], ["Hf", 0.3713, 0.595, 0.4801], ["O", 0.7588, 0.5391, 0.576], ["O", 0.8255, 0.5769, 0.4275], ["Hf", 0.1682, 0.9221, 0.8463], ["O", 0.2356, 0.2801, 0.7912], ["N", 0.6737, 0.8117, 0.7676], ["H", 0.9956, 0.9533, 0.2339], ["H", 0.4267, 0.9604, 0.2932], ["H", 0.0916, 0.6843, 0.2201], ["H", 0.9086, 0.4106, 0.3278], ["H", 0.163, 0.3263, 0.9083], ["H", 0.6119, 0.0231, 0.9046], ["H", 0.0789, 0.6576, 0.8695], ["H", 0.4416, 0.947, 0.9083]]}, "definitions": "The barrier for holes is the channel's valence edge less the insulator's, and that for electrons is the insulator's conduction edge less the channel's. By our own rule, the glass's valence edge passes over one filled level for every 20 anions, which in oxides usually puts it 0.2 to 0.7 eV under the highest, and with nitrogen can put it further. Its conduction edge passes over up to as many empty levels that are spread over fewer than ten atoms.", "run_times": ["r²SCAN and HSE06 on the channel in our DFT code, 2 runs (3 to 12 atoms): 8 to 30 s each on 16 vCPUs (AMD EPYC, Intel Xeon).", "melt, quench and vibrations of the glass with PET-MAD, 6 runs (104 atoms): 945 to 2,884 s each on 4 vCPUs (AMD EPYC, Intel Xeon).", "r²SCAN relaxation of the glass in our DFT code, 6 runs (104 atoms): 218 to 362 s each on 16 vCPUs (AMD EPYC, Intel Xeon).", "levels of the glass in our DFT code, once with HSE06 and twice with dielectric-dependent PBE0, 6 runs (104 atoms): 527 to 971 s each on 16 vCPUs (AMD EPYC, Intel Xeon).", "melt and quench of the film with PET-MAD, 16 runs (124 atoms): 1,357 to 2,282 s each on 4 vCPUs (AMD EPYC).", "relaxation of the sheet on the film with PET-MAD and D3, 16 runs (160 atoms): 443 to 785 s each on 4 vCPUs (AMD EPYC).", "r²SCAN+rVV10 relaxation of the stack in our DFT code, 16 runs (160 atoms): 95 to 432 s each on 16 vCPUs (AMD EPYC, Intel Xeon)."]}